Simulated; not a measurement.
{"formula": "V2Te3", "space_group": "R-3c", "property": "magnetic ground state among collinear orders", "method": {"name": "r²SCAN", "program": "dft", "known_error": "On metals of V to Ni other than oxides and halides in our tests, it told rightly whether a magnet has a net moment or is an antiferromagnet in 82 of 96, made strong magnets' net moments 14% too large on average, and gave moments to 13 of 22 that have no magnetic order. Its competing phases and elements may have used any of our builds. Put on one zero, their energies agreed within 0.13 meV per atom in nine of ten, but about one magnetic run in fifty ended in another state."}, "notes": ["The moments are spins alone, and a site's is that within a sphere whose radius is about 0.4 of its atom's shortest bond.", "The values with spin–orbit coupling rest on a further run, with no atom moved and the spins started along c. All the others leave it out.", "The polarisation is averaged over about 0.1 eV.", "Moments that are too large can reverse the polarisation's sign, as they do in iron.", "In our tests r²SCAN made most magnetic metals' net moments too large, a few by over half. A weak moment can be several times too large, and even a large one may not be real.", "r²SCAN's large moments on V made several metals' volumes over 5% too large in our tests."], "caution": "Some of these results are doubtful; see the notes after them.", "values": {"magnetic_order": "ferromagnetic", "kind_of_order_is_decided_in_this_method": true, "net_moment_μB_per_formula_unit": 4.05, "magnetisation_T": 0.38, "site_moments_μB": {"V": 2.17, "Te": -0.2}, "spin_polarisation_at_fermi_level_percent": 94, "with_spin_orbit": {"sizes_of_spin_moments_μB": {"V": 2.17, "Te": 0.19}, "net_spin_moment_μB_per_formula_unit": 4.11}, "without_it_on_the_same_k_points": {"sizes_of_spin_moments_μB": {"V": 2.17, "Te": 0.2}, "net_spin_moment_μB_per_formula_unit": 4.08}, "list_of_orders": [{"order": "parallel spins", "energy_meV_per_magnetic_atom": 0}, {"order": "spins opposed in none of the V–V pairs at 3.06 Å, 1/3 at 4.00 Å, 1/3 at 4.99 Å and 1/3 at 5.02 Å", "energy_meV_per_magnetic_atom": 39}, {"order": "spins opposed in half of the V–V pairs at 3.06 Å, all at 4.00 Å, half at 4.99 Å and half at 5.02 Å", "energy_meV_per_magnetic_atom": 55}, {"order": "spins opposed in all of the V–V pairs at 3.06 Å, all at 4.00 Å, all at 4.99 Å and none at 5.02 Å", "energy_meV_per_magnetic_atom": 56}]}, "structure": {"cell": {"a": 6.935, "c": 18.14}, "sites": [["V", "12c", 0, 0, 0.1656], ["Te", "18e", 0.3316, 0, 0.25]], "relaxed_in": "r²SCAN", "starting_structure": "a calculated one, made by putting other elements into a structure from the Materials Project or the Crystallography Open Database and relaxing it with the learned potential PET-OMat"}, "ground_state": {"method": "r²SCAN", "program": "dft", "energy_above_hull_meV_per_atom": 27}, "notes_on_the_results": {"notes": ["By their coarse meshes of k-points, the list's energies can be several meV off.", "The search of magnetic orders also led to another form, with space group C2/c and 25.11 Å³ per atom, which is 7 meV per atom lower. That form is ferromagnetic, with moments of up to 2.11 μB within atomic spheres.", "Another structure of this formula, one built by analogy in space group P-1, lies 23 meV per atom below the crystal.", "This is the lowest state, but for one that is told of below, found from 11 collinear starts. The list's distances and energies, per V, are from rougher runs with fewer k-points, on the structure relaxed from parallel spins. With the two compared states relaxed and with the full k-points, the best other state of short period (spins opposed in all of the pairs at 3.06 Å, 2/3 at 4.00 Å, 1/3 at 4.99 Å and 1/3 at 5.02 Å) lies 41 meV per V higher. An order that turns over less often, as with two layers up and two down, or unevenly, as with one spin in four, lies closer to parallel spins, at +25 meV per V with the full k-points, but isn't counted as the best other state. The list leaves out further states, from +56 up.", "The best other state, which lay at +80 meV per V in the rougher runs, has relaxed into a structure that differs from the ground state's by a strain of up to 3.0% and shifts of up to 0.08 Å. A start with parallel spins that is relaxed from there ends in another form, 7 meV per atom below the one whose results are given here. So the difference between the orders holds a change of structure, and isn't only a coupling of the spins."]}}